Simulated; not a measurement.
{"formula": "NdCo3Ga2", "space_group": "P6/mmm", "property": "relaxed structure and formation energy", "method": {"name": "r²SCAN", "program": "our DFT code", "known_error": "On magnetic metals in our tests, it missed measured formation enthalpies by 0.08 eV per atom and volumes by 2% on average. Its competing phases and elements may have used any of our builds. Put on one zero, their energies agreed within 0.13 meV per atom in nine of ten, but about one magnetic run in fifty ended in another state."}, "notes": ["A learned potential took the relaxation's first steps, and DFT finished it. No distortion of lower symmetry was looked for, except any that an order of spins or orbitals brings, so the crystal may be unstable against one.", "The hull is built from a list of measured and predicted phases of these elements, in the same method. Most of those were relaxed by a learned potential and then loosely by DFT, which in a few left the potential's cell as it was.", "The states at the Fermi level are averaged over about 0.1 eV.", "A label such as Nd1 counts that element's sites, in the structure's order.", "The formation energy is relative to double hcp Nd, ferromagnetic fcc Co (lower in r²SCAN than its usual form) and α-Ga.", "The relaxed crystal is itself among the listed phases, one from the Materials Project.", "Nd is calculated as trivalent, with its 4f electrons held in the core, so their moment and levels are left out. Its PAW file is pslibrary's, regenerated with an added f projector that was set by agreement with VASP.", "Holding 4f in the core leaves false steps in formation energy from one lanthanide to the next. The energy above the hull mostly cancels these steps. r²SCAN puts the magnetic metals Cr, Fe and Co too low in energy beside many of their compounds, so one that has been made can seem unstable, most of all where that element is among its competing phases. In our tests, the formation energies of CoSb, Co₂P, Zr₂Co, HfCo₂, FeGe, FeSi and Cr₃Si lay about 0.1 to 0.2 eV per atom above measured ones, but those of Pt's alloys with Cr or Fe (CrPt₃, FePt, FePt₃ and Fe₃Pt) lay about as far below. A frozen 4f shell overstates the lanthanides' contraction.", "r²SCAN can give a metal moments that are too large, or that the real one lacks, and can choose the wrong order."], "structure": {"cell": {"a": 8.914, "c": 4.014}, "sites": [["Nd", "1a", 0, 0, 0], ["Nd", "2d", "1/3", "2/3", 0.5], ["Co", "3f", 0.5, 0, 0], ["Co", "6l", 0.1836, 0.3672, 0], ["Ga", "6k", 0.3064, 0, 0.5]], "relaxed_in": "r²SCAN", "before_relaxation": {"source": "a calculated one from the Materials Project", "space_group": "P6/mmm", "cell": {"a": 9.091, "c": 3.849}, "sites": [["Nd", "1a", 0, 0, 0], ["Nd", "2d", "1/3", "2/3", 0.5], ["Co", "3f", 0.5, 0, 0], ["Co", "6l", 0.1824, 0.3648, 0], ["Ga", "6k", 0.3123, 0, 0.5]]}}, "values": {"formation_energy_eV_per_atom": -0.262, "energy_above_hull_meV_per_atom": 145, "band_gap_eV": 0.0, "states_at_fermi_level_per_eV_per_atom": 0.62, "unenhanced_sommerfeld_coefficient_mJ_per_K2_per_mol_of_atoms": 1.47, "density_g_per_cm3": 8.31, "volume_Å3_per_atom": 15.34, "magnetic_order_without_4f_moments": "antiferromagnetic", "kind_of_order_is_decided_in_this_method": true, "net_moment_without_4f_moments_μB_per_formula_unit": 0.0, "dimensions_of_bonding": 3, "is_polar": false, "nearest_neighbours_Å": {"Co–Co": 2.45, "Co–Ga": 2.47, "Nd–Co": 2.83}, "neighbours": {"Nd1": "6 Co at 2.83 Å and 12 Ga at 3.39 Å", "Nd2": "12 Co (6 at 3.06 and 6 at 3.26 Å) and 6 Ga at 3.10 Å", "Co1": "4 Co at 2.45 Å, 4 Ga at 2.65 Å and 4 Nd at 3.26 Å", "Co2": "4 Co (2 at 2.45 and 2 at 2.83 Å), 4 Ga at 2.47 Å and 3 Nd (1 at 2.83 and 2 at 3.06 Å)", "Ga": "6 Co (4 at 2.47 and 2 at 2.65 Å), 2 Ga at 2.73 Å and 4 Nd (2 at 3.10 and 2 at 3.39 Å)"}, "lowest_mixture_of_other_formulas": [{"formula": "NdGa2", "space_group": "P6/mmm", "share_of_atoms": 0.5, "formation_energy_eV_per_atom": -0.815, "structure_is_from": "the Materials Project"}, {"formula": "Co", "share_of_atoms": 0.5}], "energy_above_that_mixture_meV_per_atom": 145}, "notes_on_the_results": {"notes": ["Another structure of this formula, one from the Materials Project in space group P6/mmm too but with its atoms arranged differently, lies 27 meV per atom below the crystal. That structure has a formation energy of −0.289 eV per atom and 15.7 Å³ per atom, and is listed with 18 atoms in its primitive cell. On its own mesh of k-points, that structure's gap is zero in r²SCAN."]}, "run_times": {"relaxation_and_ground_state": ["The learned potential PET-OMat, first guess at the structure, which DFT may not use (18 atoms): 9 s on 4 vCPUs (AMD EPYC).", "Our DFT code, r²SCAN single point, 2 runs (18 atoms): 18 s (250 k-points, light settings) and 20 s (54 k-points, spin-polarised) on 4 vCPUs (AMD EPYC).", "Our DFT code, r²SCAN single point, 42 runs (spin-polarised): from 14 s to 1.9 min (both of those: 18 atoms, 250 k-points, light settings) on 16 vCPUs, summing to 33 min.", "Our DFT code, r²SCAN relaxation, 5 runs (spin-polarised): from 22 s (18 atoms, 160 k-points, 5 steps) to 2.0 min (36 atoms, 5×5×5 k-mesh, 9 steps) on 16 vCPUs (AMD EPYC), summing to 5.9 min.", "Our DFT code, r²SCAN single point with band energies (36 atoms, 252 k-points, bands at 58 k-points, spin-polarised): 89 s on 16 vCPUs (AMD EPYC).", "Together these used 11 vCPU-hours."]}}